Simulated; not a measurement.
{"formula": "KH3Se2O6", "space_group": "Pbcn", "property": "relaxed structure and ground state", "method": {"name": "rev-vdW-DF2", "program": "VASP 6.6.1", "in_general": "The crystal is relaxed with density functional theory in VASP, a plane-wave PAW code, using rev-vdW-DF2, a nonlocal van der Waals functional, with spin. DFT starts from a learned potential's guess (PET-MAD or PET-OMat) where that lies near the starting structure, and from the starting structure too where the guess goes far. A few collinear magnetic orders are tried wherever a moment survives, and the relaxation keeps the starting symmetry unless such an order lowers it. All this is at 0 K, for perfectly ordered crystals, without zero-point energy, spin–orbit coupling or a Hubbard U. VASP gives the energies, forces and stresses, and our own optimiser moves the atoms and the cell, with the stress corrected for the finite cutoff.", "caveats": ["In the real crystal, the H of each of the shortest hydrogen bonds lies in one of two places at random. Here it lies midway between them."]}, "values": {"volume_Å3_per_atom": 13.08, "density_g_per_cm3": 3.13, "formation_energy_eV_per_atom": -1.098, "band_gap_eV": 4.41, "least_direct_gap_eV": 4.41, "magnetic_order": "none"}, "structure": {"cell": {"a": 16.004, "b": 6.204, "c": 6.322}, "sites": [["K", "4c", 0, 0.1842, 0.25], ["H", "4c", 0, 0.618, 0.25], ["H", "8d", 0.174, 0.0633, 0.5352], ["Se", "8d", 0.1512, 0.3167, 0.7993], ["O", "8d", 0.0645, 0.393, 0.6465], ["O", "8d", 0.1107, 0.1067, 0.9353], ["O", "8d", 0.2106, 0.1839, 0.5971]], "relaxed_in": "rev-vdW-DF2", "starting_structure": "a calculated one from the Materials Project", "before_relaxation": {"space_group": "Pbcn", "cell": {"a": 16.252, "b": 6.403, "c": 6.478}, "sites": [["K", "4c", 0, 0.1886, 0.25], ["H", "4c", 0, 0.6233, 0.25], ["H", "8d", 0.172, 0.0585, 0.531], ["Se", "8d", 0.1502, 0.308, 0.7908], ["O", "8d", 0.0634, 0.3866, 0.6491], ["O", "8d", 0.1112, 0.1091, 0.9328], ["O", "8d", 0.2069, 0.1785, 0.5914]]}}, "notes_on_the_results": {"notes": ["Relaxed KH₃Se₂O₆: space group Pbcn, 48 atoms in the primitive cell, 13.08 Å³ per atom, 3.13 g/cm³", "Neighbours: K has 8 O at 2.71 to 3.00 Å. H1 has 2 O at 1.22 Å (174° apart). H2 has 1 O at 1.03 Å, and faces 1 O at 1.59 Å (O–H···O 175°). Se has 3 O (1 at 1.69, 1 at 1.75 and 1 at 1.79 Å) [SeO₃ trigonal pyramid]. O1 has 1 H at 1.22 Å, 1 Se at 1.75 Å and 2 K at 2.89 and 3.00 Å. O2 has 1 H at 1.59 Å on another atom, 1 Se at 1.69 Å and 2 K at 2.71 and 2.79 Å. O3 has 1 H at 1.03 Å and 1 Se at 1.79 Å. The shortest K–K distance is 3.90 Å.", "The strongest bonds, judged by their lengths, form layers, and the shortest contact between those is Se–O at 2.90 Å.", "Formation energy: −1.098 eV per atom, from bcc K (space group Im-3m), H₂ molecules, trigonal Se (space group P3_121) and O₂ molecules.", "Magnetism: no moments survive from a start with parallel spins.", "Band gap (rev-vdW-DF2): 4.41 eV, direct, at Γ."]}, "run_times": {"this_calculation": ["The learned potential PET-MAD, first guess at the structure, which DFT may not use (48 atoms): 16 s on 4 vCPUs (AMD EPYC).", "VASP, rev-vdW-DF2 single point (48 atoms, 8 k-points, spin-polarised, light settings): 4.9 min on 32 vCPUs (AMD EPYC).", "The learned potential PET-OMat, finite-difference Hessian to precondition DFT's relaxation, 2 runs (48 atoms): 11 to 14 s each on 4 vCPUs (AMD EPYC).", "VASP, rev-vdW-DF2 relaxation, 2 runs (48 atoms): 11 min (8 k-points, 5 steps) and 16 min (32 k-points, 3 steps) on 32 vCPUs (AMD EPYC).", "VASP, rev-vdW-DF2 single point with band energies (48 atoms, 18 k-points, bands at 40 k-points): 8.6 min on 32 vCPUs (AMD EPYC).", "Together these used 22 vCPU-hours."]}}